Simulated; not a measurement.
{"formula": "KNa4SbO5", "space_group": "C2/m", "property": "spin–orbit splittings at the band edges", "method": {"name": "r²SCAN with spin–orbit coupling", "program": "dft", "known_error": "In our tests on 11 semiconductors with no atom heavier than tellurium, r²SCAN's split-off energies were typically 5% under the measured ones (in Carrier and Wei, arXiv:cond-mat/0403409), while its gaps are usually too narrow, and its spin splittings have had only one test against measurement (Sakano et al., arXiv:1205.3005)."}, "notes": ["The bands, and so the gap, were made self-consistent with spin–orbit coupling, with no atom moved.", "The crystal has an inversion, which with time reversal keeps every level twofold, so no band's spins are split.", "Coordinates of k are in the reciprocal axes of the conventional cell.", "The remaining notes are on the crystal's structure and ground state.", "The gap in r²SCAN is typically 20 to 30% too narrow, by our tests."], "values": {"r²SCAN_gap_without_the_coupling_eV": 1.92, "r²SCAN_gap_with_the_coupling_eV": 1.92, "valence_top_at": "zone-boundary point k = (1, 0, −0.5)", "conduction_bottom_at": "Γ", "valence_spin_splitting_meV": 0, "valence_spin_splitting_coefficient_α_eV_Å": 0, "conduction_spin_splitting_meV": 0, "conduction_spin_splitting_coefficient_α_eV_Å": 0}, "structure": {"cell": {"a": 10.793, "b": 4.386, "c": 7.183, "beta": 105.74}, "sites": [["K", "2a", 0, 0, 0], ["Na", "4i", 0.3173, 0, 0.6262], ["Na", "4i", 0.3161, 0, 0.2326], ["Sb", "2c", 0, 0, 0.5], ["O", "2d", 0, 0.5, 0.5], ["O", "4i", 0.1344, 0, 0.3583], ["O", "4i", 0.138, 0, 0.7508]], "relaxed_in": "r²SCAN", "starting_structure": "a calculated one, made by putting other elements into a structure from the Materials Project or the Crystallography Open Database and relaxing it with the learned potential PET-OMat"}, "ground_state": {"method": "r²SCAN", "program": "dft", "energy_above_hull_meV_per_atom": 53, "magnetic_order": "none"}, "notes_on_the_results": {"notes": ["Without the coupling, neither edge is a threefold level that lies clear of the other bands, so no split-off energy is given."]}, "run_times": {"this_property": ["r²SCAN+SOC single point with band energies (11 atoms, 72 k-points, with a search for the band edges over many further k-points): 7 s on 16 vCPUs (AMD EPYC)."]}}